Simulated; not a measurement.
{"material": "amorphous Si₅₂B₄₈ oxide", "family": "silicate glasses and oxynitrides", "design": {"base": "Si", "second": "B", "second_percent": 48, "third": null, "third_percent": 0, "fourth": null, "fourth_percent": 0, "nitrogen": 0}, "nominal_atomic_percent": {"B": 17.39, "O": 63.77, "Si": 18.84}, "method": "One cell of this glass, which learned potentials quenched from the melt and DFT then relaxed. One cell's values scatter about the glass's. Springs kept the hot anions from pairing. So fast a quench leaves more disorder than a real glass has, and the composition may really crystallise or unmix. VASP then calculated the cells in r²SCAN+rVV10 at one k-point, without spin. A cell counts as relaxed if no force is over 0.15 eV/Å. A learned potential proposes how the ions follow a strain or a field, and directions in which it slides are pinned. That can leave one cell's modulus a fifth too high. The moduli are Voigt's averages, an upper bound. Neighbours are counted within 1.32 times the cation's usual distance to its three nearest anions, and their means are over the cations. The mean bond length averages each kind of bond's median. The formation energy is from the elements' crystals and molecules, whose runs had their own cutoff and k-meshes, with no correction. The electrons' responses are plain r²SCAN's. The spectrum is of independent electrons on a finer mesh, with the empty bands raised by HSE06's shift. Tauc's line is fitted where α is 30,000 to 200,000 per cm, and no gap is given where it ends well below the cells' lowest transitions. The index is at 633 nm, from ε∞ in a finite field, with that spectrum's dispersion.", "check_against_measurements": {"summary": "Against measurements on dense films and bulk glasses of oxides and oxynitrides, this method's mean error, and its root-mean-square error in a change, were: density 1% low and 5% (45 cases); Young's modulus 18% low and 21% (29 cases); index 1% high and 3% (34 cases); dielectric constant κ 3% low and 37% (76 cases); Tauc gap 13% low and 23% (31 cases, and 1 with no value). Over amorphous materials of all sorts, they were 1% high and 2% for 50 bond lengths, and 1% high and 13% for 53 coordination numbers. No formation energy or thermal conductivity was compared.", "properties": {"density": {"bar": "met", "least_change_taken_as_resolved": "12%"}, "Young's modulus": {"bar": "missed, with an error in a change of 21% (23% among films), against a bar of 11% and 64% for predicting no change", "least_change_taken_as_resolved": "26%"}, "refractive index": {"bar": "missed, with an error in a change of 4.1% among films, against a bar of 3.5% and 19% for predicting no change", "least_change_taken_as_resolved": "7%"}, "dielectric constant κ": {"bar": "missed, with an error in a change of 37% (45% among films), against a bar of 15% and 90% for predicting no change", "least_change_taken_as_resolved": "57%"}, "Tauc gap": {"bar": "missed, with an error in a change of 23%, against a bar of 9% and 39% for predicting no change", "least_change_taken_as_resolved": "26%"}, "mean bond length": {"bar": "missed, with an error in a change of 2.7% among films, against a bar of 2% and 22% for predicting no change", "least_change_taken_as_resolved": "4%"}, "mean coordination number": {"bar": "missed, with an error in a change of 13% (15% among films), against a bar of 10% and 69% for predicting no change", "least_change_taken_as_resolved": "17%"}}}, "atoms_in_the_cell": {"B": 18, "O": 65, "Si": 19}, "density_g_per_cm3": 1.934, "youngs_modulus_gpa": 33.394, "mean_coordination": 3.514, "mean_bond_length_angstrom": 1.517, "formation_energy_ev_per_atom": -2.749, "bulk_modulus_gpa": 21.937, "shear_modulus_gpa": 13.397, "failures": [], "structure_from_the_learned_potential": {"cubic_cell_side_angstrom": 11.475, "positions_angstrom": {"B": [[9.169, 7.824, 3.434], [4.124, 4.721, 0.105], [10.305, 4.876, 6.579], [9.267, 8.499, 11.113], [2.57, 6.454, 4.784], [7.136, 0.566, 9.381], [9.616, 6.674, 9.644], [0.981, 9.758, 8.899], [8.398, 2.479, 10.595], [5.81, 8.107, 2.759], [0.731, 6.591, 3.084], [0.077, 2.168, 1.406], [11.265, 7.733, 8.158], [9.625, 0.815, 5.38], [10.507, 1.964, 9.275], [7.82, 8.911, 1.567], [10.966, 3.636, 7.695], [7.078, 8.47, 6.521]], "O": [[4.663, 3.586, 11.021], [4.052, 3.224, 5.293], [7.91, 2.079, 2.357], [2.563, 10.8, 1.018], [10.572, 8.416, 0.03], [10.989, 8.041, 6.864], [6.197, 4.187, 2.192], [0.003, 5.481, 3.406], [5.11, 8.718, 3.753], [8.262, 7.816, 6.706], [9.012, 6.497, 3.157], [4.001, 9.854, 10.516], [3.55, 7.205, 5.356], [5.991, 7.803, 6.052], [9.795, 5.885, 5.871], [1.837, 7.008, 3.759], [8.934, 7.828, 9.972], [6.948, 9.811, 6.801], [5.602, 1.772, 1.243], [0.158, 4.602, 6.952], [2.85, 4.01, 2.995], [3.671, 1.1, 3.849], [9.77, 8.227, 4.595], [0.752, 3.351, 1.479], [4.928, 5.765, 0.43], [0.695, 8.414, 8.922], [0.243, 9.953, 1.795], [1.345, 0.121, 3.436], [3.986, 11.165, 8.189], [9.836, 1.427, 4.197], [3.069, 2.212, 1.065], [6.484, 8.863, 1.828], [7.612, 0.63, 8.106], [2.339, 5.183, 5.226], [6.222, 11.064, 9.691], [0.252, 7.315, 2.036], [8.392, 0.284, 5.654], [6.024, 2.2, 3.921], [9.282, 5.488, 10.207], [2.463, 0.238, 5.966], [8.72, 8.785, 2.598], [1.559, 10.377, 9.963], [5.038, 0.808, 6.045], [10.601, 6.664, 8.714], [9.432, 10.297, 7.548], [4.129, 9.711, 5.986], [0.661, 1.007, 1.02], [0.619, 10.496, 7.806], [7.964, 3.54, 11.342], [8.267, 9.15, 0.304], [11.412, 2.764, 8.603], [1.613, 2.484, 4.741], [7.516, 5.965, 0.712], [9.413, 3.904, 3.576], [1.797, 8.469, 0.225], [4.231, 1.027, 10.478], [10.688, 0.708, 6.263], [2.802, 4.753, 0.493], [9.708, 2.528, 10.21], [10.256, 2.131, 1.735], [5.845, 6.74, 2.679], [10.45, 0.65, 8.995], [9.64, 3.838, 7.247], [9.864, 4.974, 1.23], [7.504, 1.484, 10.318]], "Si": [[8.04, 10.971, 7.034], [1.232, 11.231, 1.857], [4.42, 2.093, 0.184], [9.33, 2.385, 3.014], [8.673, 4.98, 0.134], [2.519, 9.839, 11.178], [6.397, 2.584, 2.394], [2.192, 0.957, 4.524], [4.762, 1.838, 4.811], [10.721, 11.288, 7.626], [6.139, 5.654, 1.506], [9.965, 5.226, 2.834], [2.668, 3.742, 4.595], [4.609, 11.131, 9.693], [2.345, 3.58, 1.523], [4.663, 8.368, 5.282], [9.699, 7.493, 6.036], [0.367, 8.544, 1.016], [3.909, 11.201, 6.57]]}}, "structure_relaxed_by_dft": {"cubic_cell_side_angstrom": 11.493, "positions_angstrom": {"B": [[9.189, 7.833, 3.432], [4.126, 4.724, 0.112], [10.333, 4.878, 6.571], [9.28, 8.518, 11.137], [2.58, 6.463, 4.796], [7.147, 0.569, 9.393], [9.622, 6.686, 9.658], [0.978, 9.769, 8.919], [8.421, 2.474, 10.623], [5.815, 8.129, 2.76], [0.735, 6.6, 3.094], [0.068, 2.172, 1.41], [11.278, 7.74, 8.168], [9.662, 0.821, 5.377], [10.538, 1.972, 9.291], [7.828, 8.937, 1.569], [11.011, 3.637, 7.687], [7.098, 8.49, 6.515]], "O": [[4.659, 3.585, 11.042], [4.049, 3.22, 5.306], [7.917, 2.081, 2.372], [2.556, 10.822, 1.023], [10.584, 8.422, 0.046], [11.01, 8.045, 6.868], [6.202, 4.191, 2.206], [11.493, 5.489, 3.412], [5.105, 8.734, 3.755], [8.284, 7.835, 6.698], [9.03, 6.503, 3.158], [3.998, 9.87, 10.532], [3.554, 7.222, 5.369], [6.007, 7.831, 6.041], [9.81, 5.893, 5.88], [1.843, 7.013, 3.769], [8.957, 7.847, 9.991], [6.979, 9.836, 6.792], [5.609, 1.78, 1.244], [0.176, 4.627, 6.956], [2.851, 4.009, 3.01], [3.655, 1.105, 3.861], [9.8, 8.228, 4.593], [0.756, 3.348, 1.497], [4.938, 5.765, 0.443], [0.68, 8.428, 8.942], [0.239, 9.967, 1.799], [1.331, 0.136, 3.438], [3.976, 11.183, 8.203], [9.868, 1.445, 4.201], [3.07, 2.216, 1.075], [6.493, 8.891, 1.836], [7.642, 0.621, 8.12], [2.347, 5.19, 5.241], [6.216, 11.094, 9.687], [0.252, 7.332, 2.053], [8.428, 0.29, 5.66], [6.016, 2.193, 3.921], [9.287, 5.504, 10.232], [2.456, 0.236, 5.977], [8.726, 8.787, 2.599], [1.553, 10.39, 9.987], [5.033, 0.8, 6.05], [10.601, 6.676, 8.719], [9.466, 10.318, 7.55], [4.129, 9.726, 5.999], [0.643, 1.003, 1.023], [0.634, 10.512, 7.82], [7.994, 3.536, 11.376], [8.282, 9.178, 0.305], [11.44, 2.79, 8.625], [1.605, 2.492, 4.764], [7.533, 5.962, 0.727], [9.417, 3.912, 3.574], [1.798, 8.486, 0.237], [4.228, 1.022, 10.502], [10.729, 0.704, 6.26], [2.804, 4.758, 0.507], [9.734, 2.518, 10.235], [10.262, 2.146, 1.734], [5.86, 6.76, 2.678], [10.493, 0.661, 8.99], [9.685, 3.805, 7.209], [9.891, 4.983, 1.232], [7.521, 1.487, 10.329]], "Si": [[8.07, 10.993, 7.037], [1.222, 11.251, 1.861], [4.42, 2.095, 0.187], [9.342, 2.389, 3.017], [8.693, 4.985, 0.142], [2.518, 9.856, 11.202], [6.402, 2.587, 2.4], [2.175, 0.961, 4.538], [4.759, 1.835, 4.818], [10.758, 11.307, 7.627], [6.149, 5.661, 1.517], [9.979, 5.233, 2.837], [2.666, 3.747, 4.612], [4.603, 11.15, 9.708], [2.347, 3.586, 1.534], [4.666, 8.385, 5.285], [9.719, 7.504, 6.036], [0.362, 8.552, 1.024], [3.903, 11.215, 6.582]]}}, "run_times": ["melt and quench on the learned potential PET-MAD-S 1.6, 6 runs (97 to 102 atoms): 4,270 to 4,907 s each on 4 vCPUs (AMD EPYC).", "r²SCAN+rVV10 relaxation in VASP, 6 runs (97 to 102 atoms): 249 to 910 s each on 16 vCPUs (AMD EPYC, Intel Xeon).", "r²SCAN response to a field in VASP, 4 runs (97 to 102 atoms): 766 to 1,856 s each on 16 vCPUs (AMD EPYC, Intel Xeon).", "r²SCAN response to a field in VASP (again, by damped steps, as the Born charges had missed their sum rule), 2 runs (102 atoms): 1,504 to 1,667 s each on 16 vCPUs (AMD EPYC).", "r²SCAN+rVV10 force constants in VASP, 4 runs (97 to 102 atoms): 583 to 870 s each on 16 vCPUs (AMD EPYC).", "r²SCAN+rVV10 elastic constants in VASP, 6 runs (97 to 102 atoms): 715 to 1,002 s each on 16 vCPUs (AMD EPYC, Intel Xeon).", "HSE06 levels in VASP, 4 runs (97 to 102 atoms): 106 to 145 s each on 16 vCPUs (AMD EPYC, Intel Xeon).", "r²SCAN optical spectrum in VASP, 4 runs (97 to 102 atoms): 381 to 402 s each on 16 vCPUs (AMD EPYC, Intel Xeon)."]}